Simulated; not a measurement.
{"formula": "Cu2NiSnS4", "space_group": "C2", "property": "magnetic moments under pressure", "method": {"name": "r²SCAN, from cells of slightly less and more volume with the shape and atoms relaxed, at 0 K", "program": "dft", "known_error": "In our tests of r²SCAN on three strongly magnetic metals, the net moment's fall with pressure was within 12% of the measured one in two of them, but three times too small in YFe₂, and in 29 crystals whose d ln m/d ln V was 1 or more, another meta-GGA found no magnetic order in half, and typically differed by a factor of two in the rest."}, "notes": ["The values leave out spin–orbit coupling.", "The remaining notes are on the crystal's structure and ground state.", "Without a U, r²SCAN can turn an insulating sulfide or selenide with moments into a metal, as r²SCAN did GaV₄S₈ in our tests, though most such metals had no gap in HSE06 either.", "r²SCAN can give a metal moments that are too large, or that the real one lacks, and can choose the wrong order."], "structure": {"cell": {"a": 11.862, "b": 5.249, "c": 5.423, "beta": 115.25}, "sites": [["Cu", "4c", 0.2463, 0, 0.2382], ["Ni", "2a", 0, 0.5341, 0], ["Sn", "2b", 0, 0.0143, 0.5], ["S", "4c", 0.1272, 0.2725, 0.8998], ["S", "4c", 0.1348, 0.7337, 0.3816]], "relaxed_in": "r²SCAN", "starting_structure": "a calculated one from the Alexandria database"}, "values": {"log_moment_slope_with_log_volume": 0.58, "hydrostatic_bulk_modulus_GPa": 75.9}, "ground_state": {"method": "r²SCAN", "program": "dft", "energy_above_hull_meV_per_atom": 18, "magnetic_order": "antiferromagnetic"}, "notes_on_the_results": {"notes": ["With 2% less and more volume (steps of 0.02 in ln V), and the shape and atoms relaxed, in the same magnetic order, the pressure changes by +1.59 and −1.45 GPa, which is a bulk modulus of 75.9 GPa. Each 1% of volume changes a by 0.37%, b by 0.37% and c by 0.26%, and the angles too.", "The integral of the spin density's size, which is 0.22 μB per atom, changes by −1.22% when squeezed and by +1.11% when stretched, so d ln m/d ln V is 0.58.", "The remaining notes are on the crystal's structure and ground state.", "The crystal's relaxation began in space group I-42m with 8 atoms in the primitive cell, and didn't keep that symmetry."]}, "run_times": {"this_property": ["r²SCAN relaxation in a fixed cell, 7 runs (16 atoms, 320 k-points, spin-polarised): from 1.7 min (3 steps) to 2.9 min (4 steps) on 16 vCPUs, summing to 16 min."]}}